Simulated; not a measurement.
{"series": "The resistivity of foreign atoms on the Co site of Co", "what_changes": "the foreign element", "about": "These values are gathered from the members' own records, and the series may have further members that aren't given here. A pair of members is compared in the methods that have both. The methods disagree on it if two put it in opposite orders, each by more than any stated margin, and it's otherwise too close to tell if one is within that margin. Signs are counted likewise. A percentage is null where the mean size is within the margin. Agreement between methods doesn't show that they're right.", "quantities": [{"quantity": "the added resistivity in the dilute limit, in µΩ·cm per at.%, as a mean over directions", "methods_and_checks": ["The cold residual resistivity of a lone relaxed defect, by plane-wave PAW DFT, with no spin–orbit coupling. This method passed its lab check on elemental metals. The main method differed from the measured residual resistivities of 67 solutes and vacancies, in 12 elemental metals, by 30% on average, where our limit for passing is 35%. The 6 vacancies were off by a factor of 1.6 on average (5 too high), and the 12 solutes in cobalt by a factor of 1.6 on average (11 too low). The worst was a magnetic solute, too low by a factor of 4.9 in r²SCAN, but within a quarter in three other functionals. The main method differed from 6 less certain values, among them Ru's only two, by a factor of 2.3 on average. We found no measurement for Rh, Ir or a compound."], "members": [{"member": "H bound to a vacancy on the Co site"}, {"member": "Li"}, {"member": "Be"}, {"member": "B"}, {"member": "C bound to a vacancy on the Co site"}, {"member": "N bound to a vacancy on the Co site"}, {"member": "O bound to a vacancy on the Co site"}, {"member": "F"}, {"member": "Mg"}, {"member": "Si"}, {"member": "P"}, {"member": "S"}, {"member": "Ar"}, {"member": "Ca"}, {"member": "Sc"}, {"member": "Ti"}, {"member": "V"}, {"member": "Cr"}, {"member": "Mn"}, {"member": "Fe"}, {"member": "Ni"}, {"member": "Cu"}, {"member": "Zn"}, {"member": "Ga"}, {"member": "Ge"}, {"member": "As"}, {"member": "Se"}, {"member": "Br"}, {"member": "Y"}, {"member": "Zr"}, {"member": "Nb"}, {"member": "Mo"}, {"member": "Ru"}, {"member": "Rh"}, {"member": "Pd"}, {"member": "Ag"}, {"member": "Cd"}, {"member": "In"}, {"member": "Sn"}, {"member": "Sb"}, {"member": "Te"}, {"member": "I"}, {"member": "La"}, {"member": "Hf"}, {"member": "Ta"}, {"member": "W"}, {"member": "Re"}, {"member": "Os"}, {"member": "Ir"}, {"member": "Pt"}, {"member": "Au"}, {"member": "Pb"}, {"member": "Bi"}]}]}